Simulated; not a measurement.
{"formula": "Li3InN2", "space_group": "Ia-3", "property": "relaxed structure and formation energy", "method": {"name": "r²SCAN", "program": "dft", "known_error": "On compounds other than oxides and halides in our tests, it missed measured formation enthalpies by 0.06 eV per atom and volumes by 1.6% on average. Its competing phases and elements may have used any of our builds. Put on one zero, their energies agreed within 0.13 meV per atom in nine of ten, but about one magnetic run in fifty ended in another state."}, "notes": ["A learned potential took the relaxation's first steps, and DFT finished it. No distortion of lower symmetry was looked for, except any that an order of spins or orbitals brings, so the crystal may be unstable against one.", "The hull is built from a list of measured and predicted phases of these elements, in the same method. Most of those were relaxed by a learned potential and then loosely by DFT, which in a few left the potential's cell as it was.", "A label such as N1 counts that element's sites, in the structure's order.", "The formation energy is relative to bcc Li, tetragonal In and N₂ molecules.", "Our list of phases has no other structure of this formula, so none was compared.", "The relaxed crystal is itself among the listed phases, one from the Materials Project.", "The gap in r²SCAN is typically 20 to 30% too narrow, by our tests."], "structure": {"cell": {"a": 10.093}, "sites": [["Li", "48e", 0.1108, 0.1149, 0.8508], ["In", "16c", 0.124, 0.124, 0.124], ["N", "8a", 0, 0, 0], ["N", "24d", 0.2493, 0, 0.25]], "relaxed_in": "r²SCAN", "before_relaxation": {"source": "a calculated one from the Materials Project", "space_group": "Ia-3", "cell": {"a": 10.091}, "sites": [["Li", "48e", 0.1111, 0.1148, 0.8511], ["In", "16c", 0.124, 0.124, 0.124], ["N", "8a", 0, 0, 0], ["N", "24d", 0.2495, 0, 0.25]]}}, "values": {"formation_energy_eV_per_atom": -0.447, "energy_above_hull_meV_per_atom": 0, "cohesive_energy_eV_per_atom": 3.23, "band_gap_eV": 1.65, "gap_is_direct": true, "least_direct_gap_eV": 1.65, "density_g_per_cm3": 4.23, "volume_Å3_per_atom": 10.71, "magnetic_order": "none", "dimensions_of_bonding": 3, "is_polar": false, "nearest_neighbours_Å": {"Li–N": 2.04, "In–N": 2.17}, "neighbours": {"Li": "4 N at 2.04 to 2.47 Å, 4 Li (2 at 2.34 and 2 at 2.41 Å) and 2 In at 2.69 and 2.76 Å [LiN₄ tetrahedron, uneven bonds, angles 99 to 120°]", "In": "4 N (1 at 2.17 and 3 at 2.19 Å) and 6 Li (3 at 2.69 and 3 at 2.76 Å) [InN₄ tetrahedron]", "N1": "2 In at 2.17 Å and 6 Li at 2.20 Å", "N2": "6 Li (2 at 2.04, 2 at 2.09 and 2 at 2.47 Å) and 2 In at 2.19 Å [distorted NLi₆In₂ cube]"}, "shortest_distances_of_other_pairs_Å": {"In–In": 3.57}, "lowest_mixture_of_other_formulas": [{"formula": "LiN", "space_group": "Immm", "share_of_atoms": 0.639, "formation_energy_eV_per_atom": -0.388, "structure_is_from": "OQMD"}, {"formula": "Li5In6", "space_group": "P-1", "share_of_atoms": 0.306, "formation_energy_eV_per_atom": -0.364, "structure_is_from": "our own calculations"}, {"formula": "Li3N", "space_group": "P6/mmm", "share_of_atoms": 0.056, "formation_energy_eV_per_atom": -0.446, "structure_is_from": "the Materials Project"}], "energy_above_that_mixture_meV_per_atom": -63}, "notes_on_the_results": {"notes": ["Through its 4 N, Li shares edges with 4 Li and 2 In, and corners with 12 Li (Li–N–Li 95 to 180°) and 4 In. Through its 4 N, In shares edges with 6 Li, and corners with 12 Li and 4 In (In–N–In 109 to 180°).", "No moments survive from a start with parallel spins.", "The band gap is direct, at Γ."]}, "run_times": {"relaxation_and_ground_state": ["The learned potential PET-MAD, first guess at the structure, which DFT may not use (48 atoms): 10 s on 4 vCPUs (AMD EPYC).", "r²SCAN single point, 2 runs (48 atoms): 10 s (3×3×3 k-mesh, spin-polarised) and 16 s (5×5×5 k-mesh) on 16 vCPUs (Intel Xeon).", "r²SCAN relaxation (48 atoms, 3×3×3 k-mesh, 6 steps): 14 s on 16 vCPUs (Intel Xeon).", "r²SCAN single point with band energies (48 atoms, 3×3×3 k-mesh, bands at 25 k-points): 12 s on 16 vCPUs (Intel Xeon).", "r²SCAN single point with band energies (48 atoms, 3×3×3 k-mesh, bands at 2 k-points): 7 s on 4 vCPUs (Intel Xeon).", "Together these used 15 vCPU-minutes."]}}